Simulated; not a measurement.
{"formula": "TlPb2Cl5", "space_group": "P2_1/c", "property": "orbital make-up of the electronic states", "method": {"name": "r²SCAN+rVV10, with Löwdin's projections of the states", "program": "our DFT code", "known_error": "In our tests on 61 crystals, our DFT code and VASP agreed within 0.05 eV on a centre and 1 point on a share nine times in ten, but another choice of orbitals often changes a share by 10 to 60% of itself, and typically moves a centre by 0.1 eV, or by 0.3 for an early metal's d and 0.7 for a metal's p."}, "notes": ["Our DFT code projects the states on free atoms' orbitals, made orthogonal by Löwdin's method, and our own script averages over energy, so counts and shares are approximate.", "A shell's centre is the mean energy of the middle 80% of its filled states, over all its element's atoms, and its marks are the means around their 10% and 90% points. Its count includes its share of the bonds, so a formally empty shell has one too.", "Energies are from the valence-band top, and states are counted down to −17 eV. A shell may have gaps between its marks, so its centre is a mean and needn't be a level. Weight in a distant band can pull a mark far out, and the centre too.", "The shares of the highest filled and the lowest empty state are means over any states that are degenerate with them. Those within 0.3 eV can differ, since a flatter band nearby can outweigh that state.", "The rest of the states lies in shells that aren't named, such as most elements' outer s, or in no orbital, as between the atoms.", "These states are calculated without spin–orbit coupling, which would split Pb 6p and Tl 6p.", "The remaining notes are on the crystal's structure and ground state.", "Without spin–orbit coupling, the gap in r²SCAN+rVV10 of a halide of Tl or Pb is typically about 10% too narrow.", "With spin–orbit coupling a gap in r²SCAN+rVV10 is usually too narrow, so it needn't be nearer the real one than the gap without."], "caution": "The crystal's structure or ground state is in some doubt; see the notes after the results.", "structure": {"cell": {"a": 8.915, "b": 7.851, "c": 12.4, "beta": 90.19}, "sites": [["Tl", "4e", 0.0109, 0.0526, 0.1666], ["Pb", "4e", 0.2464, 0.569, 0.0069], ["Pb", "4e", 0.495, 0.5167, 0.3244], ["Cl", "4e", 0.0422, 0.1777, 0.4167], ["Cl", "4e", 0.2692, 0.6868, 0.7766], ["Cl", "4e", 0.2763, 0.1556, 0.6886], ["Cl", "4e", 0.2787, 0.5389, 0.5011], ["Cl", "4e", 0.4572, 0.167, 0.4041]], "relaxed_in": "r²SCAN+rVV10", "starting_structure": "a calculated one from the Materials Project"}, "values": {"filled_shells": {"Tl 6s": {"electrons_per_atom": 2.0, "centre_eV": -2.93, "lower_mark_eV": -4.3, "upper_mark_eV": -0.4}, "Tl 6p": {"electrons_per_atom": 0.8, "centre_eV": null, "lower_mark_eV": null, "upper_mark_eV": -1.3}, "Pb 6s": {"electrons_per_atom": 2.0, "centre_eV": -5.92, "lower_mark_eV": -7.4, "upper_mark_eV": -0.6}, "Pb 6p": {"electrons_per_atom": 1.2, "centre_eV": null, "lower_mark_eV": null, "upper_mark_eV": -1.7}, "Cl 3p": {"electrons_per_atom": 5.5, "centre_eV": -1.79, "lower_mark_eV": -3.6, "upper_mark_eV": -0.6}}, "shares_within_0.3_eV_of_the_valence_band_top_percent": {"Cl 3p": 74, "Pb 6s": 15, "Tl 6s": 9, "Pb 6p": 1, "the rest": 1}, "shares_within_0.3_eV_of_the_conduction_band_bottom_percent": {"Pb 6p": 51, "Tl 6p": 27, "Cl 3p": 8, "Pb 6s": 1, "the rest": 13}, "shares_of_the_highest_filled_state_percent": {"Cl 3p": 67, "Tl 6s": 20, "Pb 6s": 11, "the rest": 1}, "shares_of_the_lowest_empty_state_percent": {"Tl 6p": 41, "Pb 6p": 40, "Cl 3p": 6, "Tl 6s": 1, "Pb 6s": 1, "the rest": 11}}, "ground_state": {"method": "r²SCAN+rVV10", "program": "our DFT code", "energy_above_hull_meV_per_atom": 0, "magnetic_order": "none"}, "notes_on_the_results": {"notes": ["Part of Tl 6p lies far down, among the s bands, which pull its lower mark down to −14.3 eV, and can pull its centre too, which comes out at −4.99 eV, so neither is given as a value.", "Part of Pb 6p lies far down, among the s bands, which pull its lower mark down to −14.2 eV, and can pull its centre too, which comes out at −4.42 eV, so neither is given as a value.", "The remaining notes are on the crystal's structure and ground state.", "The ground state's band edges weren't searched for again with spin–orbit coupling, so its gap with that may be too wide."]}, "run_times": {"this_property": ["Our DFT code, r²SCAN+rVV10 single point with density of states (32 atoms, 36 k-points, 245-point k-mesh for the density of states): 2.2 min on 16 vCPUs (AMD EPYC)."]}}